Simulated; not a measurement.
{"formula": "LiMgVO4", "space_group": "Cmcm", "property": "infrared spectrum", "method": {"name": "r²SCAN, from the harmonic vibrations at Γ and the Born charges", "program": "dft", "known_error": "In our tests of r²SCAN on 200 measured infrared and Raman lines of 41 crystals, half of the frequencies were within 1.6% and nine in ten within 7%, soft ones worst, but no intensity was compared with a measurement."}, "notes": ["By symmetry, the optical modes are 6Ag + 5B1g + 2B2g + 5B3g, seen in Raman spectra alone; 6B1u + 7B2u + 5B3u, seen in infrared spectra alone; and 3Au, seen in neither.", "Only a few kinds of bond are examined in naming a mode's motion, so it may also stretch others.", "The lines are at their harmonic, transverse frequencies. Stability away from Γ wasn't calculated. Intensities are areas, averaged over directions and for a mole of the formula as it's written. A relative one has the largest as 100, and is null where symmetry forbids the line. Brackets give the direction of the field that is absorbed. Only the main shares of the kinetic energy are given.", "The remaining notes are on the crystal's structure and ground state.", "In a chromate or an alkali metal's vanadate, the gap in r²SCAN can be too wide, as four were by 15 to 23% in our tests."], "caution": "Some of these results are doubtful; see the notes after them.", "values": {"infrared_active_lines": 18, "strongest_line_cm-1": 862, "its_intensity_km_per_mol": 954, "total_intensity_km_per_mol": 4737, "highest_polar_longitudinal_frequency_cm-1": 985, "lines": [{"frequency_cm-1": 116, "symmetry": "B3g", "relative_intensity": null, "raman_active": true, "kinetic_energy": "O 46%, V 44%", "motion": "shifts VO₄ groups"}, {"frequency_cm-1": 158, "symmetry": "B1g", "relative_intensity": null, "raman_active": true, "kinetic_energy": "Li 36%, V 32%, O 32%"}, {"frequency_cm-1": 193, "symmetry": "B3u (∥ a)", "relative_intensity": 23, "raman_active": false, "kinetic_energy": "O 53%, Li 40%"}, {"frequency_cm-1": 202, "symmetry": "B1g", "relative_intensity": null, "raman_active": true, "kinetic_energy": "O 79%, V 16%", "motion": "turns VO₄ groups"}, {"frequency_cm-1": 210, "symmetry": "Au", "relative_intensity": null, "raman_active": false, "kinetic_energy": "O 100%", "motion": "turns VO₄ groups"}, {"frequency_cm-1": 210, "symmetry": "Ag", "relative_intensity": null, "raman_active": true, "kinetic_energy": "V 54%, O 42%", "motion": "shifts VO₄ groups"}, {"frequency_cm-1": 215, "symmetry": "B1u (∥ c)", "relative_intensity": 4, "raman_active": false, "kinetic_energy": "Mg 48%, O 45%"}, {"frequency_cm-1": 231, "symmetry": "B3u (∥ a)", "relative_intensity": 1, "raman_active": false, "kinetic_energy": "O 51%, Li 43%"}, {"frequency_cm-1": 235, "symmetry": "B1g", "relative_intensity": null, "raman_active": true, "kinetic_energy": "Li 53%, O 38%"}, {"frequency_cm-1": 246, "symmetry": "Au", "relative_intensity": null, "raman_active": false, "kinetic_energy": "Mg 96%"}, {"frequency_cm-1": 256, "symmetry": "B1u (∥ c)", "relative_intensity": 3, "raman_active": false, "kinetic_energy": "Mg 74%, V 15%"}, {"frequency_cm-1": 270, "symmetry": "B2g", "relative_intensity": null, "raman_active": true, "kinetic_energy": "O 100%", "motion": "turns VO₄ groups"}, {"frequency_cm-1": 318, "symmetry": "B3u (∥ a)", "relative_intensity": 42, "raman_active": false, "kinetic_energy": "Mg 67%, O 23%", "motion": "stretches Mg–O"}, {"frequency_cm-1": 318, "symmetry": "B3g", "relative_intensity": null, "raman_active": true, "kinetic_energy": "O 75%, V 18%", "motion": "turns VO₄ groups"}, {"frequency_cm-1": 327, "symmetry": "B2u (∥ b)", "relative_intensity": 45, "raman_active": false, "kinetic_energy": "Mg 64%, O 25%"}, {"frequency_cm-1": 338, "symmetry": "B3u (∥ a)", "relative_intensity": 6, "raman_active": false, "kinetic_energy": "O 64%, V 22%", "motion": "bends VO₄ groups"}, {"frequency_cm-1": 348, "symmetry": "Ag", "relative_intensity": null, "raman_active": true, "kinetic_energy": "Li 55%, O 44%"}, {"frequency_cm-1": 359, "symmetry": "B1u (∥ c)", "relative_intensity": 23, "raman_active": false, "kinetic_energy": "O 51%, Mg 45%", "motion": "stretches Mg–O"}, {"frequency_cm-1": 373, "symmetry": "B2g", "relative_intensity": null, "raman_active": true, "kinetic_energy": "O 100%", "motion": "bends VO₄ groups"}, {"frequency_cm-1": 381, "symmetry": "B2u (∥ b)", "relative_intensity": 0, "raman_active": false, "kinetic_energy": "Mg 35%, Li 32%, O 27%"}, {"frequency_cm-1": 387, "symmetry": "B2u (∥ b)", "relative_intensity": 8, "raman_active": false, "kinetic_energy": "Mg 75%", "motion": "stretches Mg–O"}, {"frequency_cm-1": 395, "symmetry": "Ag", "relative_intensity": null, "raman_active": true, "kinetic_energy": "O 99%", "motion": "bends VO₄ groups"}, {"frequency_cm-1": 397, "symmetry": "Au", "relative_intensity": null, "raman_active": false, "kinetic_energy": "O 96%", "motion": "bends VO₄ groups"}, {"frequency_cm-1": 405, "symmetry": "B1u (∥ c)", "relative_intensity": 3, "raman_active": false, "kinetic_energy": "O 64%, Mg 16%", "motion": "bends VO₄ groups"}, {"frequency_cm-1": 418, "symmetry": "B3g", "relative_intensity": null, "raman_active": true, "kinetic_energy": "O 95%", "motion": "bends VO₄ groups"}, {"frequency_cm-1": 419, "symmetry": "B1g", "relative_intensity": null, "raman_active": true, "kinetic_energy": "O 84%", "motion": "bends VO₄ groups"}, {"frequency_cm-1": 441, "symmetry": "B2u (∥ b)", "relative_intensity": 11, "raman_active": false, "kinetic_energy": "O 62%, V 22%", "motion": "bends VO₄ groups"}, {"frequency_cm-1": 489, "symmetry": "B2u (∥ b)", "relative_intensity": 20, "raman_active": false, "kinetic_energy": "O 63%, Li 33%", "motion": "bends VO₄ groups"}, {"frequency_cm-1": 498, "symmetry": "Ag", "relative_intensity": null, "raman_active": true, "kinetic_energy": "O 52%, Li 40%", "motion": "bends VO₄ groups"}, {"frequency_cm-1": 504, "symmetry": "B1u (∥ c)", "relative_intensity": 32, "raman_active": false, "kinetic_energy": "Li 81%, O 18%"}, {"frequency_cm-1": 517, "symmetry": "B3g", "relative_intensity": null, "raman_active": true, "kinetic_energy": "Li 80%, O 19%"}, {"frequency_cm-1": 732, "symmetry": "B1g", "relative_intensity": null, "raman_active": true, "kinetic_energy": "O 67%, V 33%", "motion": "stretches V–O antisymmetrically"}, {"frequency_cm-1": 758, "symmetry": "B3u (∥ a)", "relative_intensity": 91, "raman_active": false, "kinetic_energy": "O 65%, V 33%", "motion": "stretches V–O antisymmetrically"}, {"frequency_cm-1": 796, "symmetry": "Ag", "relative_intensity": null, "raman_active": true, "kinetic_energy": "O 75%, V 25%", "motion": "stretches V–O"}, {"frequency_cm-1": 797, "symmetry": "B2u (∥ b)", "relative_intensity": 48, "raman_active": false, "kinetic_energy": "O 83%, V 16%", "motion": "stretches V–O"}, {"frequency_cm-1": 862, "symmetry": "B1u (∥ c)", "relative_intensity": 100, "raman_active": false, "kinetic_energy": "O 67%, V 33%", "motion": "stretches V–O antisymmetrically"}, {"frequency_cm-1": 896, "symmetry": "Ag", "relative_intensity": null, "raman_active": true, "kinetic_energy": "O 89%", "motion": "stretches V–O"}, {"frequency_cm-1": 914, "symmetry": "B3g", "relative_intensity": null, "raman_active": true, "kinetic_energy": "O 65%, V 34%", "motion": "stretches V–O antisymmetrically"}, {"frequency_cm-1": 919, "symmetry": "B2u (∥ b)", "relative_intensity": 36, "raman_active": false, "kinetic_energy": "O 85%", "motion": "stretches V–O"}]}, "structure": {"cell": {"a": 5.624, "b": 8.571, "c": 6.216}, "sites": [["Li", "4c", 0, 0.3376, 0.25], ["Mg", "4a", 0, 0, 0], ["V", "4c", 0, 0.6455, 0.25], ["O", "8f", 0, 0.241, 0.5298], ["O", "8g", 0.2448, 0.5199, 0.25]], "relaxed_in": "r²SCAN", "starting_structure": "a measured one from the Crystallography Open Database"}, "ground_state": {"method": "r²SCAN", "program": "dft", "energy_above_hull_meV_per_atom": 0, "magnetic_order": "none"}, "notes_on_the_results": {"notes": ["The second strongest line, at 758 cm⁻¹, is 91% as strong as the strongest, so a small error could make them change places.", "The Born charges, as means over directions and each element's atoms, are 1.09 for Li, 2.49 for Mg, 3.34 for V and −1.73 for O. A line's dipole needn't follow from the mean Born charges, since their principal values run from −3.07 to −0.94 for O."]}, "run_times": {"this_property": ["r²SCAN DFPT Γ-point phonons, permittivity and Born charges with their ground state (14 atoms, 60 k-points, further k-points of its own for the field's response): 40 s on 16 vCPUs (AMD EPYC)."]}}